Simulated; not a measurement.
{"formula": "PoSe", "space_group": "P1", "property": "relaxed structure and formation energy", "method": {"name": "r²SCAN+rVV10", "program": "our DFT code", "known_error": "On layered crystals in our tests, it missed measured formation enthalpies by 0.08 eV per atom and volumes by 1.9% on average."}, "notes": ["A learned potential took the relaxation's first steps, and DFT finished it. No distortion of lower symmetry was looked for, except any that an order of spins or orbitals brings, so the crystal may be unstable against one.", "The values with spin–orbit coupling rest on a further run, with no atom moved. All the others leave it out. In our tests on six compounds, our DFT code and VASP differed by 0.01 eV per atom on average in the coupling's effect on the formation energy.", "The hull is built from a list of measured and predicted phases of these elements, in the same method. Most of those were relaxed by a learned potential and then loosely by DFT, which in a few left the potential's cell as it was.", "Without spin–orbit coupling, which lowers free atoms of Tl, Pb, Bi and Po, the cohesive energy is too high.", "The density takes Po's mass number as 209.", "A label such as Po1 counts that element's sites, in the structure's order.", "Rough estimates, from structures that learned potentials relaxed, put some other structures of this formula higher, and DFT didn't calculate them.", "Nearly all the compounds of Po from which the hull is built are copies of like elements' compounds, so a missing competing phase is likelier than usual.", "Polonium has no stable isotope, so this crystal is radioactive.", "Its two gaps alone don't show whether spin–orbit coupling has inverted the bands.", "Without spin–orbit coupling, the gap in r²SCAN+rVV10 of a compound of Pb, Bi or Po can be far wider than the real one, as it is in PbTe and Bi₂Te₃.", "With spin–orbit coupling a gap in r²SCAN+rVV10 is usually too narrow, unless the bands are inverted, so it needn't be nearer the real one than the gap without."], "caution": "Some of these results are doubtful; see the notes after them.", "structure": {"cell": {"a": 4.188, "b": 4.424, "c": 11.323, "alpha": 88.31, "beta": 89.6, "gamma": 62.54}, "sites": [["Po", "1a", 0, 0, 0], ["Po", "1a", -0.0033, 0.9803, 0.5206], ["Po", "1a", 0.6728, 0.6909, 0.3396], ["Se", "1a", 0.4231, 0.2261, 0.6866], ["Se", "1a", 0.4366, 0.2047, 0.165], ["Se", "1a", 0.6492, 0.78, 0.8388]], "relaxed_in": "r²SCAN+rVV10", "before_relaxation": {"source": "a guess, made by putting other elements into another crystal's structure, with its cell estimated from like compounds, by learned potentials and a fit to DFT's volumes", "space_group": "P1", "cell": {"a": 4.396, "b": 4.555, "c": 10.943, "alpha": 88.19, "beta": 88.89, "gamma": 63.1}, "sites": [["Po", "1a", 0, 0, 0], ["Po", "1a", 0.0047, 0.9724, 0.5154], ["Po", "1a", 0.7096, 0.6764, 0.3404], ["Se", "1a", 0.4697, 0.2138, 0.6822], ["Se", "1a", 0.4845, 0.1956, 0.1679], ["Se", "1a", 0.6883, 0.7846, 0.8384]]}}, "values": {"formation_energy_eV_per_atom": -0.061, "energy_above_hull_meV_per_atom": 1, "cohesive_energy_eV_per_atom": 2.63, "band_gap_eV": 0.49, "gap_is_direct": false, "least_direct_gap_eV": 0.54, "density_g_per_cm3": 7.71, "volume_Å3_per_atom": 31.01, "magnetic_order": "none", "formation_energy_with_spin_orbit_eV_per_atom": -0.048, "band_gap_with_spin_orbit_eV": 0.08, "least_direct_gap_with_spin_orbit_eV": 0.54, "dimensions_of_bonding": 2, "is_polar": true, "nearest_neighbours_Å": {"Se–Se": 2.42, "Po–Se": 2.78}, "neighbours": {"Po1": "4 Se at 2.81 to 3.05 Å [PoSe₄ square, angles 84 to 93°; 2 more Se at 3.52 to 3.60 Å]", "Po2": "3 Se (1 at 2.85, 1 at 3.14 and 1 at 3.47 Å) and 3 Po (1 at 3.08, 1 at 3.25 and 1 at 3.41 Å) [1 more Se at 4.10 Å]", "Po3": "2 Se at 2.78 and 3.43 Å and 3 Po (1 at 3.08, 1 at 3.25 and 1 at 3.41 Å) [1 more Se at 3.55 Å]", "Se1": "1 Se at 2.42 Å and 3 Po (1 at 2.85, 1 at 3.14 and 1 at 3.47 Å)", "Se2": "4 Po (3 at 2.78 to 3.05 and 1 at 3.43 Å)", "Se3": "1 Se at 2.42 Å and 2 Po at 2.81 and 3.04 Å"}, "lowest_mixture_of_other_formulas": [{"formula": "Po2Se3", "space_group": "Pnma", "share_of_atoms": 0.625, "formation_energy_eV_per_atom": -0.067, "structure_is_by_analogy": true}, {"formula": "Po2Se", "space_group": "P6_3mc", "share_of_atoms": 0.375, "formation_energy_eV_per_atom": -0.053, "structure_is_by_analogy": true}], "energy_above_that_mixture_meV_per_atom": 1}, "notes_on_the_results": {"notes": ["With a gap as narrow as this crystal's, r²SCAN+rVV10 can put the wrong valley lowest, as it does in Ge.", "Through its 4 Se, Po1 shares edges with 2 Po, and corners with 4 Po (Po–Se–Po 99 to 161°). Through its 3 Se, Po2 shares corners with 6 Po (Po–Se–Po 84 to 90°). Through its 2 Se, Po3 shares corners with 6 Po (Po–Se–Po 90 to 161°).", "The strongest bonds, judged by their lengths, form layers, and the shortest contact between those is Po–Po at 3.41 Å.", "The formation energy is relative to simple cubic Po and trigonal Se.", "The relaxed crystal is itself among the listed phases, one built by analogy with a form of TeSe.", "No moments survive from a start with parallel spins.", "The band gap is indirect, from a point near k = (0.25, −0.33, 0.14) to a point near k = (0, 0.21, 0.36). The least direct gap lies at a point near k = (0.33, −0.33, 0). Here k is in the reciprocal axes of the conventional cell."]}, "run_times": {"relaxation_and_ground_state": ["The learned potential PET-MAD, first guess at the structure, which DFT may not use (6 atoms): 14 s on 4 vCPUs (AMD EPYC).", "Our DFT code, r²SCAN+rVV10 single point, 2 runs (6 atoms): 61 s (72 k-points) and 2.3 min (50 k-points, spin-polarised) on 4 vCPUs (Intel Xeon).", "Our DFT code, r²SCAN+rVV10 relaxation, unconverged (6 atoms, 112 k-points, 30 steps): 10 min on 16 vCPUs (Intel Xeon).", "Our DFT code, r²SCAN+rVV10 relaxation, 2 runs (6 atoms): 1.7 min (112 k-points, 6 steps) and 6.0 min (243 k-points, 13 steps) on 16 vCPUs (Intel Xeon).", "Our DFT code, r²SCAN+rVV10 single point with band energies, 4 runs (6 atoms, 140 k-points): from 11 s (bands at 45 k-points) to 74 s (bands at 345 k-points) on 16 vCPUs, summing to 2.5 min.", "Our DFT code, r²SCAN+rVV10 single point with band energies (6 atoms, 140 k-points, bands at 15 k-points): 1.8 min on 4 vCPUs (Intel Xeon).", "Our DFT code, r²SCAN+rVV10+SOC single point with band energies, 2 runs (6 atoms, 72 k-points): 99 s (bands at 16 k-points) and 15 min (with a search for the band edges over many further k-points) on 16 vCPUs (Intel Xeon).", "Together these used 10 vCPU-hours."]}}